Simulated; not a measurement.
{"material": "amorphous Si oxynitride with 16% N", "nominal_atomic_percent": {"N": 10.39, "O": 54.55, "Si": 35.06}, "how_its_cells_were_made": "The learned potential PET-MAD-S 1.6 cooled 6 melts of about 97 atoms (starting temperature 4200 to 4500 K) at 92 to 99 K/ps, with its pressure corrected to DFT's, to 45% of their starting temperature, and then to 300 K in a few ps. VASP, in r²SCAN+rVV10 without spin, then relaxed each glass's atoms and volume at 0 K. Springs kept the hot anions from pairing. So fast a quench leaves more disorder than a real glass has, and the composition may really crystallise or unmix.", "cell": "Number 2 of 6. One cell's values scatter about the glass's.", "atoms_in_the_cell": {"N": 10, "O": 53, "Si": 34}, "structure": {"method": "A learned potential's quench, last relaxed in r²SCAN+rVV10 by our DFT code.", "cubic_cell_side_angstrom": 10.92, "positions_angstrom": {"N": [[2.97, 9.87, 4.67], [10.52, 0.41, 9.45], [2.04, 0.4, 10.8], [7.15, 5.17, 0.56], [7.34, 6.88, 4.45], [2.24, 1.33, 4.2], [1.3, 4.27, 3.84], [8.45, 2.79, 5.37], [1.43, 2.5, 1.76], [3.16, 6.84, 0.31]], "O": [[9.43, 2.82, 7.89], [10.68, 10.69, 1.21], [7.64, 2.75, 9.99], [3.68, 2.83, 0.12], [0.24, 10.13, 4.55], [5.54, 6.5, 6.42], [3.76, 3.21, 3.36], [7.93, 7.89, 10.77], [0.65, 8.38, 6.62], [9.97, 5.84, 3.86], [8.13, 0.68, 8.3], [6.53, 9.94, 9.7], [7.32, 1.58, 3.26], [6.8, 2.73, 7.53], [7.41, 9.8, 3.91], [10.09, 10.55, 6.83], [4.99, 8.06, 4.39], [4.83, 5.44, 4.16], [4.05, 1.07, 6.28], [1.35, 2.54, 9.87], [10.57, 4.49, 1.66], [8.97, 9.27, 8.89], [10.35, 6.57, 8.14], [4.29, 9.11, 10.6], [8.42, 10.64, 0.16], [9.06, 5.07, 6.56], [5.62, 3.22, 5.25], [1.17, 8.64, 0.52], [4.35, 10.65, 8.46], [7.91, 4.34, 3.28], [9.3, 8.52, 5.29], [5.28, 8.15, 8.35], [7.75, 7.1, 7.77], [9.85, 2.12, 0.51], [5.03, 10.89, 3.86], [3.87, 8.76, 2.18], [4.0, 2.39, 8.49], [3.08, 4.75, 9.3], [2.05, 7.0, 8.44], [0.97, 6.07, 10.6], [3.06, 4.03, 5.74], [1.22, 5.9, 6.19], [1.87, 10.32, 2.38], [9.84, 2.45, 3.07], [5.82, 7.45, 1.21], [0.27, 3.47, 6.13], [1.08, 6.63, 2.33], [6.79, 8.84, 6.22], [5.58, 4.21, 9.54], [1.99, 0.74, 7.97], [8.21, 4.98, 9.02], [6.66, 0.84, 5.64], [8.35, 6.87, 2.12]], "Si": [[4.36, 7.95, 0.81], [2.16, 2.84, 3.28], [0.28, 5.33, 2.92], [2.23, 2.11, 0.29], [1.46, 4.44, 5.55], [7.3, 6.75, 0.86], [1.61, 10.64, 3.91], [10.55, 9.36, 5.84], [9.8, 0.54, 0.11], [1.19, 0.98, 9.37], [4.32, 3.99, 4.68], [9.59, 3.54, 6.45], [4.14, 3.56, 9.62], [6.85, 2.44, 5.96], [10.63, 2.88, 1.7], [5.68, 6.64, 4.81], [7.73, 8.51, 4.92], [9.45, 10.68, 8.29], [3.6, 1.0, 7.84], [3.63, 0.53, 4.85], [6.72, 0.32, 4.12], [6.34, 7.64, 7.26], [0.82, 6.95, 7.37], [8.86, 5.94, 7.93], [1.52, 7.09, 0.84], [4.16, 9.2, 3.68], [8.38, 5.92, 3.42], [8.02, 2.28, 8.51], [2.42, 6.13, 9.79], [7.14, 4.34, 10.11], [8.39, 2.83, 3.67], [1.27, 10.2, 0.91], [7.95, 9.36, 10.16], [5.08, 9.48, 9.27]]}}, "density": {"method": "The volume that VASP's r²SCAN+rVV10 gave after the learned potential's quench.", "known_error": "It was 4% from the measured density (root mean square) in 45 oxide glasses and dense films.", "g_per_cm3": 2.48}, "thermal_conductivity": {"method": "Calculated by the harmonic theory of Allen and Feldman, in r²SCAN+rVV10 without spin, by our plane-wave PAW DFT code. That relaxed the cell's atoms again at its volume, to 0.003 eV/Å, and found its force constants by perturbation theory, at 500 eV and Γ. They were interpolated to 4×4×4 wavevectors, with the long-ranged forces of the Born charges. A mode's diffusivity sums its couplings to the others by the heat flux, and we gave that sum's delta function a Gaussian's standard deviation of 1.6 meV, which is four spacings of the lower half of the modes. The modes have Bose–Einstein statistics, and the structure is frozen at every temperature. Anharmonicity, the long free paths of sound waves, any electrons' heat and a film's interfaces are left out.", "known_error": "It usually reads low, and it failed its check on films. For about 55 bulk oxide glasses at room temperature, it gave a median 0.8 of the measured value, and 0.65 to 1.1 for eight in ten. About a quarter of those were measured as diffusivities, which we multiplied by our own heat capacities. For 19 oxide and nitride films the median was 0.8 too, but that range was 0.5 to 1.6, and it predicted the changes between one laboratory's films no better than assuming none. In–Zn and In–Ga–Zn oxides read 0.45 to 0.75, and no oxide of Hf or Zr could be checked. Other temperatures are nearly unchecked, and the cold values can be much lower still, as Si₃N₄'s was at 100 K.", "at_300_k_w_per_m_k": 1.03, "along_x_y_and_z_at_300_k_w_per_m_k": [1.09, 1.07, 0.931], "by_temperature_w_per_m_k": {"100 K": 0.465, "150 K": 0.678, "200 K": 0.831, "250 K": 0.943, "300 K": 1.03, "400 K": 1.15, "500 K": 1.22, "600 K": 1.27}}, "dielectric_response": {"method": "Perturbation theory in r²SCAN+rVV10 by our DFT code, on a shifted 2×2×2 mesh, with the ions' part from the harmonic modes at Γ. One soft mode can dominate that part in a cell.", "known_error": "These weren't themselves checked against measurements. In 356 oxide cells both constants were a median 2% above those of a method in VASP, whose static constant erred by about 25% against measured oxides. That one was 1.6 to 1.8 times too high for five of nine films with much La or Zr, and only 0.4 to 0.6 of the four highest measured constants, those of Nb₂O₅, SrTa₂O₆, LaLuO₃ and a bismuth borate.", "electronic_dielectric_constant": 2.47, "static_dielectric_constant": 4.59, "mean_born_charges_e": {"N": -1.96, "O": -1.69, "Si": 3.2}}, "run_times": ["r²SCAN+rVV10 relaxation, perturbation theory with a field and Allen–Feldman sums in our DFT code (97 atoms): 360 s on 16 vCPUs (AMD EPYC)."]}